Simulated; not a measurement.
{"formula": "Ca2ZrTiSi2O10", "space_group": "P-1", "property": "point defect", "of": {"defect": "Mn on Zr's site"}, "method": {"name": "HSE06 supercell at one k-point, with the atoms held where r²SCAN left them after a search in PBEsol, and corrected for its size", "program": "VASP 6.6.1, with our DFT code for the band gap and the permittivities, and pydefect 0.10.1 for the correction", "known_error": "Twelve levels of V to Ni in five semiconductors, none an oxide or halide, lay 0.2 eV too near the valence band on average and up to 0.75."}, "notes": ["Charges from +3 to −3 were calculated, in a supercell of 80 atoms whose images lie 10.2 Å apart. There, at one mean-value k-point, away from Γ, VASP relaxed 43 defect structures with PBEsol, and then, with r²SCAN, the best at each charge that the defect held. A relaxation stops, often at its first step in the second functional, once it is predicted to gain under 4 meV more in the first or 8 meV in the second, and that gain is counted. One that runs out of steps may have up to 50 meV left. The size correction (after Kumagai and Oba) uses a static permittivity of 12 to 28 by axis.", "The remaining notes are on the crystal's structure and ground state.", "In a wide-gap oxide of Ti, V, Nb, Ta, Mo or W, the gap in r²SCAN is typically 0 to 15% below the measured edge of absorption, by our tests."], "caution": "Some of these results are doubtful; see the notes after them.", "values": {"stable_charges": null, "transition_levels": null}, "structure": {"cell": {"a": 5.415, "b": 5.583, "c": 7.252, "alpha": 104.26, "beta": 102.65, "gamma": 106.41}, "sites": [["Ca", "2i", 0.3373, 0.6684, 0.7041], ["Zr", "1a", 0, 0, 0], ["Ti", "1b", 0, 0, 0.5], ["Si", "2i", 0.323, 0.6858, 0.2556], ["O", "2i", 0.0876, 0.9294, 0.7379], ["O", "2i", 0.0943, 0.6815, 0.3733], ["O", "2i", 0.2724, 0.3915, 0.1113], ["O", "2i", 0.323, 0.8888, 0.1289], ["O", "2i", 0.3894, 0.2396, 0.5691]], "relaxed_in": "r²SCAN", "starting_structure": "a calculated one from the Materials Project"}, "ground_state": {"method": "r²SCAN", "program": "our DFT code", "energy_above_hull_meV_per_atom": 10, "magnetic_order": "none"}, "notes_on_the_results": {"notes": ["VASP then ran HSE06 on eight of the defect's structures and on the perfect cell, with the atoms held. Those are the states that were stable in r²SCAN or might become so, with any other spin that lay lowest in PBEsol but that neither of the two could hold, and the hybrid hasn't tested any other charge. The valence-band top is the perfect cell's highest level, moved by r²SCAN's step from its k-point to the true top, and the gap of 5.0 eV is HSE06's by our DFT code.", "Its levels in HSE06 aren't settled, since not every run finished soundly.", "Counting from the valence-band top, the study from r²SCAN's energies, in the same gap, has (+2/+1) at 0.56 eV; (+1/0) at 1.23 eV; (0/−1) at 2.88 eV; (−1/−2) at 4.10 eV.", "These further numbers aren't settled. A state at a charge of −3 isn't counted, since a carrier is held only weakly or loosely, and a distortion that wasn't calculated might trap it. If it is counted, then by HSE06's own states, at +2, +1, 0, −1, −2 and −3, (+2/+1) lies 0.46 eV above the valence-band top, (+1/0) lies 0.86 eV above the valence-band top, (0/−1) lies 2.23 eV above the valence-band top, (−1/−2) lies 1.16 eV below the conduction-band bottom and (−2/−3) lies 0.27 eV below the conduction-band bottom. The energy of so spread an electron depends on the cell. At its one k-point, the perfect crystal's lowest empty level lies 0.00 eV above the conduction-band bottom, and the electron gains up to 0.14 eV by exchange with itself."]}, "run_times": {"this_property": ["Our DFT code, r²SCAN single point (16 atoms, 60 k-points): 15 s on 4 vCPUs (Intel Xeon).", "Our DFT code, HSE06 single point with band energies (16 atoms, 36 k-points, bands at 2 k-points): 55 s on 16 vCPUs (AMD EPYC).", "Our DFT code, r²SCAN single point with band energies (16 atoms, 120 k-points, bands at 4 k-points): 9 s on 16 vCPUs (AMD EPYC).", "Our DFT code, r²SCAN DFPT Γ-point phonons, permittivity and Born charges with their ground state (16 atoms, 60 k-points, further k-points of its own for the field's response): 39 s on 16 vCPUs (AMD EPYC).", "pydefect, finite-size charge corrections, 48 runs: 2 to 4 s each on 4 vCPUs, summing to 1.8 min.", "Its runs, timed or not, include those on the perfect crystal, and the semilocal search for the defect's structures."]}}